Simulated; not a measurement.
{"material": "amorphous Si₈₀La₂₀ oxynitride with 53% N", "family": "silicate glasses and oxynitrides", "design": {"base": "Si", "second": "La", "second_percent": 20, "third": null, "third_percent": 0, "fourth": null, "fourth_percent": 0, "nitrogen": 53}, "nominal_atomic_percent": {"La": 7.99, "N": 31.82, "O": 28.21, "Si": 31.97}, "method": "One cell of this glass, which learned potentials quenched from the melt and DFT then relaxed. One cell's values scatter about the glass's. Springs kept the hot anions from pairing. So fast a quench leaves more disorder than a real glass has, and the composition may really crystallise or unmix. VASP then calculated the cells in r²SCAN+rVV10 at one k-point, without spin. A cell counts as relaxed if no force is over 0.15 eV/Å. A learned potential proposes how the ions follow a strain or a field, and directions in which it slides are pinned. That can leave one cell's modulus a fifth too high. The moduli are Voigt's averages, an upper bound. Neighbours are counted within 1.32 times the cation's usual distance to its three nearest anions, and their means are over the cations. The mean bond length averages each kind of bond's median. The formation energy is from the elements' crystals and molecules, whose runs had their own cutoff and k-meshes, with no correction. The electrons' responses are plain r²SCAN's. The spectrum is of independent electrons on a finer mesh, with the empty bands raised by HSE06's shift. Tauc's line is fitted where α is 30,000 to 200,000 per cm, and no gap is given where it ends well below the cells' lowest transitions. The index is at 633 nm, from ε∞ in a finite field, with that spectrum's dispersion.", "check_against_measurements": {"summary": "Against measurements on dense films and bulk glasses of oxides and oxynitrides, this method's mean error, and its root-mean-square error in a change, were: density 1% low and 5% (45 cases); Young's modulus 18% low and 21% (29 cases); index 1% high and 3% (34 cases); dielectric constant κ 3% low and 37% (76 cases); Tauc gap 13% low and 23% (31 cases, and 1 with no value). Over amorphous materials of all sorts, they were 1% high and 2% for 50 bond lengths, and 1% high and 13% for 53 coordination numbers. No formation energy or thermal conductivity was compared.", "properties": {"density": {"bar": "met", "least_change_taken_as_resolved": "12%"}, "Young's modulus": {"bar": "missed, with an error in a change of 21% (23% among films), against a bar of 11% and 64% for predicting no change", "least_change_taken_as_resolved": "26%"}, "refractive index": {"bar": "missed, with an error in a change of 4.1% among films, against a bar of 3.5% and 19% for predicting no change", "least_change_taken_as_resolved": "7%"}, "dielectric constant κ": {"bar": "missed, with an error in a change of 37% (45% among films), against a bar of 15% and 90% for predicting no change", "least_change_taken_as_resolved": "45%"}, "Tauc gap": {"bar": "missed, with an error in a change of 23%, against a bar of 9% and 39% for predicting no change", "least_change_taken_as_resolved": "26%"}, "mean bond length": {"bar": "missed, with an error in a change of 2.7% among films, against a bar of 2% and 22% for predicting no change", "least_change_taken_as_resolved": "4%"}, "mean coordination number": {"bar": "missed, with an error in a change of 13% (15% among films), against a bar of 10% and 69% for predicting no change", "least_change_taken_as_resolved": "17%"}}}, "atoms_in_the_cell": {"La": 8, "N": 32, "O": 28, "Si": 32}, "density_g_per_cm3": 3.918, "youngs_modulus_gpa": 145.694, "mean_coordination": 4.825, "mean_bond_length_angstrom": 2.006, "formation_energy_ev_per_atom": -2.078, "bulk_modulus_gpa": 98.965, "shear_modulus_gpa": 58.062, "failures": [], "structure_from_the_learned_potential": {"cubic_cell_side_angstrom": 10.728, "positions_angstrom": {"La": [[7.868, 9.843, 6.905], [4.804, 6.5, 4.515], [9.203, 5.222, 3.013], [9.127, 0.852, 3.401], [4.199, 9.442, 2.269], [1.333, 1.493, 5.909], [2.586, 5.863, 7.953], [0.957, 2.771, 10.411]], "N": [[8.741, 5.657, 8.834], [0.37, 1.363, 8.223], [9.753, 7.436, 2.769], [6.529, 10.364, 2.469], [6.501, 7.371, 7.307], [4.815, 6.373, 9.39], [6.629, 3.88, 9.221], [8.336, 1.514, 8.647], [2.565, 3.148, 2.009], [2.637, 5.627, 0.418], [3.019, 1.707, 9.599], [5.042, 7.171, 1.301], [0.685, 5.013, 9.4], [7.377, 2.324, 2.251], [1.092, 7.762, 8.257], [5.564, 1.271, 8.634], [0.548, 7.404, 0.43], [9.981, 1.126, 0.522], [0.705, 9.847, 9.912], [7.042, 0.772, 0.046], [6.454, 0.413, 5.2], [8.316, 9.404, 4.491], [2.083, 0.42, 1.148], [0.107, 5.848, 6.79], [10.724, 8.097, 5.269], [2.312, 6.454, 5.307], [4.932, 4.455, 0.628], [0.547, 4.483, 4.138], [4.988, 4.495, 5.841], [2.109, 3.986, 6.471], [3.945, 1.965, 6.564], [4.589, 1.389, 1.552]], "O": [[2.58, 9.019, 5.303], [4.478, 10.187, 6.501], [8.978, 7.621, 7.198], [7.385, 3.675, 4.541], [2.934, 8.135, 10.307], [7.612, 5.116, 6.582], [3.879, 8.102, 7.66], [10.679, 9.711, 1.865], [2.091, 10.295, 7.503], [0.579, 1.89, 3.564], [6.827, 2.674, 6.805], [10.253, 9.647, 7.381], [7.4, 5.602, 0.444], [9.852, 3.543, 7.617], [4.483, 10.355, 10.576], [8.296, 6.641, 4.637], [0.186, 4.725, 1.277], [5.495, 8.7, 4.152], [3.715, 5.362, 2.947], [9.54, 1.392, 6.041], [5.071, 3.01, 3.52], [1.685, 8.084, 3.013], [3.906, 0.743, 4.088], [6.057, 9.232, 9.037], [6.487, 5.095, 2.733], [2.844, 2.904, 4.359], [8.795, 3.307, 10.532], [4.137, 3.782, 8.617]], "Si": [[6.626, 4.035, 5.968], [1.57, 7.84, 4.675], [5.964, 5.715, 1.276], [5.138, 4.598, 9.631], [10.631, 7.688, 6.998], [9.211, 7.929, 4.312], [3.436, 0.895, 0.284], [3.831, 2.107, 2.968], [3.422, 4.613, 1.569], [6.848, 2.372, 8.374], [5.847, 10.72, 9.753], [5.371, 7.775, 8.396], [0.302, 8.104, 2.0], [1.167, 5.169, 5.561], [9.646, 1.945, 7.582], [7.977, 4.629, 9.965], [6.68, 9.848, 4.066], [0.889, 5.728, 0.231], [1.434, 3.288, 3.374], [4.835, 0.73, 5.548], [4.063, 2.084, 8.356], [3.61, 3.517, 5.825], [3.182, 9.31, 6.796], [3.852, 6.866, 0.091], [6.561, 3.446, 3.157], [7.867, 6.431, 7.476], [6.363, 1.073, 1.628], [1.289, 8.265, 9.849], [10.229, 5.028, 8.173], [0.608, 10.419, 8.323], [0.518, 10.689, 0.674], [8.578, 1.592, 10.425]]}}, "structure_relaxed_by_dft": {"cubic_cell_side_angstrom": 10.719, "positions_angstrom": {"La": [[7.814, 9.786, 6.941], [4.766, 6.495, 4.495], [9.191, 5.227, 3.011], [8.956, 1.013, 3.645], [4.172, 9.455, 2.264], [1.364, 1.425, 5.857], [2.574, 5.858, 7.981], [0.941, 2.763, 10.381]], "N": [[8.721, 5.669, 8.818], [0.388, 1.359, 8.161], [9.782, 7.418, 2.791], [6.51, 10.356, 2.474], [6.497, 7.374, 7.274], [4.825, 6.35, 9.375], [6.629, 3.865, 9.219], [8.338, 1.508, 8.628], [2.551, 3.134, 2.005], [2.635, 5.606, 0.382], [3.002, 1.681, 9.581], [5.035, 7.16, 1.297], [0.659, 5.004, 9.401], [7.349, 2.342, 2.226], [1.102, 7.77, 8.255], [5.559, 1.259, 8.623], [0.556, 7.399, 0.431], [10.005, 1.138, 0.475], [0.733, 9.861, 9.91], [7.047, 0.759, 0.042], [6.471, 0.41, 5.177], [8.304, 9.396, 4.514], [2.097, 0.404, 1.176], [0.116, 5.864, 6.794], [0.025, 8.119, 5.271], [2.324, 6.454, 5.326], [4.929, 4.443, 0.637], [0.546, 4.512, 4.13], [4.986, 4.489, 5.813], [2.107, 3.986, 6.474], [3.946, 1.96, 6.546], [4.582, 1.374, 1.551]], "O": [[2.62, 9.022, 5.283], [4.512, 10.183, 6.507], [8.968, 7.619, 7.17], [7.386, 3.629, 4.525], [2.94, 8.117, 10.295], [7.606, 5.105, 6.562], [3.89, 8.09, 7.653], [10.675, 9.69, 1.858], [2.109, 10.273, 7.487], [0.541, 1.912, 3.569], [6.809, 2.664, 6.79], [10.241, 9.63, 7.394], [7.397, 5.579, 0.463], [9.839, 3.549, 7.599], [4.479, 10.339, 10.561], [8.306, 6.638, 4.635], [0.197, 4.727, 1.296], [5.478, 8.679, 4.149], [3.662, 5.356, 2.935], [9.512, 1.417, 6.012], [5.05, 3.004, 3.512], [1.712, 8.085, 3.012], [3.898, 0.734, 4.09], [6.058, 9.212, 9.031], [6.462, 5.103, 2.755], [2.823, 2.891, 4.357], [8.813, 3.311, 10.504], [4.128, 3.764, 8.617]], "Si": [[6.617, 4.026, 5.952], [1.593, 7.839, 4.676], [5.953, 5.709, 1.287], [5.137, 4.576, 9.63], [10.628, 7.716, 7.001], [9.223, 7.937, 4.315], [3.429, 0.889, 0.281], [3.812, 2.094, 2.952], [3.4, 4.596, 1.556], [6.845, 2.36, 8.364], [5.847, 10.706, 9.747], [5.377, 7.755, 8.392], [0.317, 8.099, 1.998], [1.168, 5.168, 5.561], [9.644, 1.952, 7.566], [7.976, 4.629, 9.952], [6.676, 9.811, 4.053], [0.885, 5.725, 0.23], [1.415, 3.305, 3.362], [4.85, 0.734, 5.537], [4.051, 2.066, 8.344], [3.599, 3.517, 5.818], [3.21, 9.302, 6.784], [3.855, 6.851, 0.089], [6.531, 3.452, 3.139], [7.861, 6.425, 7.45], [6.36, 1.065, 1.62], [1.295, 8.272, 9.847], [10.212, 5.035, 8.163], [0.624, 10.412, 8.318], [0.521, 10.686, 0.697], [8.582, 1.586, 10.416]]}}, "run_times": ["melt and quench on the learned potential PET-MAD-S 1.6 (with VASP's single points, to correct its pressure), 6 runs (100 to 103 atoms): 5,993 to 6,325 s each on 4 vCPUs (AMD EPYC).", "r²SCAN+rVV10 relaxation in VASP, 6 runs (100 to 103 atoms): 364 to 2,814 s each on 16 vCPUs (AMD EPYC).", "r²SCAN response to a field in VASP, 4 runs (100 to 103 atoms): 967 to 2,164 s each on 16 vCPUs (AMD EPYC, Intel Xeon).", "r²SCAN+rVV10 force constants in VASP, 4 runs (100 to 103 atoms): 738 to 832 s each on 16 vCPUs (AMD EPYC).", "r²SCAN+rVV10 elastic constants in VASP, 6 runs (100 to 103 atoms): 873 to 1,405 s each on 16 vCPUs (AMD EPYC).", "HSE06 levels in VASP, 4 runs (100 to 103 atoms): 152 to 293 s each on 16 vCPUs (AMD EPYC).", "r²SCAN optical spectrum in VASP, 4 runs (100 to 103 atoms): 638 to 772 s each on 16 vCPUs (AMD EPYC)."]}